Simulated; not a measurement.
{"formula": "BaPtSi", "space_group": "P2_13", "property": "Seebeck coefficient against doping and temperature", "of": {"carriers": "holes"}, "method": {"name": "Boltzmann equation at a constant relaxation time, on HSE06's bands with spin–orbit coupling, as our own script fitted them to its levels and r²SCAN's", "program": "The DFT code and BoltzTraP2 26.3.1", "known_error": "In our tests on five undoped semimetals at 300 K, it had the wrong sign in two, and missed the measured coefficients by 8 to 79 μV/K, while it gave another, Fe₂VAl, a false gap of about 1 eV. In later tests with the DFT code on ScAs and WSi₂, whose bands overlap by over 1 eV, it had the right signs, and missed their small coefficients by up to 7 μV/K. Our only test on a doped crystal whose bands overlap by over 0.1 eV in r²SCAN was Cu₃SbSe₄, which is really a semiconductor, and there it missed measured coefficients by up to 370 μV/K."}, "notes": ["Each mass is that of one parabolic band with as many holes and the same conductivity or Seebeck coefficient. Those are of the holes alone, and count the undoped crystal's own among them.", "While one sign of carrier conducts, the coefficient depends on how the relaxation time changes with energy, and not on its length. The second set of values has scattering in proportion to the density of states, which in doped crystals missed measurements by more, nearly always falling short, and sometimes had the wrong sign. Among undoped semimetals it had the measured sign in CoSi, NbP, NbAs, TaAs and ScAs, but on r²SCAN's bands not in Fe₂VAl.", "Doping only moves the Fermi level in the static crystal's bands, which is crude at 10²¹ per cm³. Phonon drag and polarons are left out, and whether the crystal can be so doped or so heated isn't calculated."], "caution": "Some of these results are doubtful; see the notes after them.", "structure": {"cell": {"a": 6.677}, "sites": [["Ba", "4a", 0.3634, 0.3634, 0.3634], ["Pt", "4a", 0.0944, 0.0944, 0.0944], ["Si", "4a", 0.6528, 0.6528, 0.6528]], "relaxed_in": "r²SCAN", "starting_structure": "a calculated one from the Materials Project"}, "values": {"net_doping_per_cm3": [1e+18, 1e+19, 1e+20, 1e+21], "seebeck_coefficient_microvolt_per_K": {"300 K": [7, 7, 7, 6], "600 K": [13, 13, 13, 13], "900 K": [16, 16, 17, 19]}, "seebeck_coefficient_with_scattering_by_density_of_states_microvolt_per_K": {"300 K": [-4, -4, -4, -10], "600 K": [-12, -12, -12, -19], "900 K": [-22, -22, -22, -26]}, "conductivity_over_relaxation_time_1e18_per_ohm_m_s": {"300 K": [120, 120, 120, 130], "600 K": [120, 120, 120, 130], "900 K": [120, 120, 120, 130]}, "undoped_seebeck_coefficient_microvolt_per_K": {"300 K": 7, "600 K": 13, "900 K": 16}, "undoped_seebeck_coefficient_with_scattering_by_density_of_states_microvolt_per_K": {"300 K": -4, "600 K": -12, "900 K": -22}, "undoped_conductivity_over_relaxation_time_1e18_per_ohm_m_s": {"300 K": 120, "600 K": 120, "900 K": 120}, "undoped_carriers_of_each_sign_per_cm3": {"300 K": 9.8e+20, "600 K": 1e+21, "900 K": 1e+21}, "fermi_level_below_the_valence_band_top_eV": {"300 K": [0.55, 0.55, 0.56, 0.68], "600 K": [0.55, 0.55, 0.56, 0.67], "900 K": [0.54, 0.54, 0.55, 0.66]}, "conductivity_mass_in_electron_masses": {"300 K": [0.4, 0.4, 0.41, 0.47], "600 K": [0.41, 0.41, 0.42, 0.48], "900 K": [0.43, 0.43, 0.44, 0.51]}, "seebeck_mass_in_electron_masses": {"300 K": [0.82, 0.82, 0.83, 0.88], "600 K": [0.84, 0.84, 0.84, 0.89], "900 K": [0.85, 0.85, 0.86, 0.91]}, "highest_power_factor_over_relaxation_time_1e10_W_per_m_K2_s": {"300 K": 0.64, "600 K": 2.1, "900 K": 4.7}, "doping_at_that_power_factor_per_cm3": {"300 K": 9e+18, "600 K": 1e+21, "900 K": 1e+21}, "seebeck_coefficient_at_that_power_factor_microvolt_per_K": {"300 K": 7, "600 K": 13, "900 K": 19}, "overlap_of_these_bands_eV": 0.9}, "ground_state": {"method": "r²SCAN", "program": "dft", "energy_above_hull_meV_per_atom": 0, "magnetic_order": "none"}, "notes_on_the_results": {"notes": ["The bands are r²SCAN's, corrected by a fit to HSE06's own levels at 46 k-points. Near the edges the fit misses a point that is left out of it by about 9 meV, on average.", "The bands have an overlap of 0.90 eV, against an overlap of 0.83 eV in r²SCAN with spin–orbit coupling. A narrow gap or an overlap can change much with the method, and these results with it.", "Within 0.3 eV of their top, the valence bands have maxima at R (one valley) and at a point near k = (0.47, 0.47, 0.45) (8 valleys, with one spin, 0.27 eV lower). Here k is in the reciprocal axes of the conventional cell. Valleys with a barrier of under 15 meV between them count as one. Where the coupling parts the spins, a valley that is named for a point may lie beside it.", "BoltzTraP2 interpolated the bands from 576 k-points that symmetry leaves distinct, and misses further points in and around the overlap by about 3 meV.", "If the real crystal has a gap, even HSE06 may leave it too narrow or closed, since the structure was relaxed without one, which can move the bonds that set it.", "The undoped crystal's own electrons and holes change the coefficient by 10 μV/K or more up to 10²¹ per cm³ at 300 K, up to 10²¹ at 600 K and up to 10²¹ at 900 K, and the second set's often at heavier doping and lower temperature too. Those values hang on the overlap, and on giving electrons and holes the same relaxation time.", "The undoped values hang on the overlap, and the coefficient above all on the assumption that electrons and holes have the same relaxation time. At 300, 600 and 900 K the two sets disagree even in its sign, so the bands alone don't settle it.", "The highest power factor is sought among the dopings of 10¹⁷ to 10²¹ per cm³ that give the coefficient the carriers' own sign, and leave the Fermi level within 0.5 eV of the overlap. At 600 and 900 K it is still rising at one of those limits. At 300, 600 and 900 K its coefficient is under 100 μV/K in size, so the carriers' own conduction of heat would leave a poor thermoelectric."]}, "run_times": {"this_property": ["r²SCAN+SOC single point with band energies, 11 runs (12 atoms, 250 k-points): from 27 s (bands at 4 k-points) to 1.7 min (bands at 85 k-points) on 16 vCPUs (AMD EPYC), summing to 13 min.", "Gaussian-process model of a hybrid's correction to the bands, 4 runs: 2 to 3 s each on 4 vCPUs (AMD EPYC), summing to 9 s.", "HSE06+SOC single point with band energies, 4 runs (12 atoms, 3×3×3 k-mesh, light settings): from 8.2 min (bands at 9 k-points) to 11 min (bands at 12 k-points) on 32 vCPUs (AMD EPYC), summing to 39 min.", "BoltzTraP2, band interpolation and Boltzmann transport (12 atoms, 24 bands, 576 irreducible k-points): 13 s on 4 vCPUs (AMD EPYC).", "BoltzTraP2, band interpolation and search for valleys (12 atoms, 24 bands, 576 irreducible k-points): 11 s on 4 vCPUs (AMD EPYC).", "Together these used 24 vCPU-hours."]}}